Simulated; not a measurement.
{"material": "amorphous Ge₃₄As₂₈Te₃₈", "family": "infrared chalcogenide glasses", "design": {"base": "Ge", "second": "As", "second_percent": 28, "third": "Te", "third_percent": 38, "fourth": null, "fourth_percent": 0}, "nominal_atomic_percent": {"As": 28.0, "Ge": 34.0, "Te": 38.0}, "method": "One cell of this glass, which learned potentials quenched from the melt and DFT then relaxed. One cell's values scatter about the glass's. The melts were cooled under a load, which was chosen to bring six trial glasses near their measured densities. So fast a quench leaves more disorder than a real glass has, and the composition may really crystallise or unmix. VASP then calculated the cells in r²SCAN+rVV10 at one k-point, without spin. A cell counts as relaxed if no force is over 0.15 eV/Å. A learned potential proposes how the ions follow a strain or a field, and directions in which it slides are pinned. That can leave one cell's modulus a fifth too high. The moduli are Voigt's averages, an upper bound. Neighbours are counted within 0.4 Å of the sum of their covalent radii but not across four-membered rings, and their means are over the atoms. The mean bond length averages each kind of bond's median. The formation energy is from the elements' crystals and molecules, whose runs had their own cutoff and k-meshes, with no correction. The electrons' responses are plain r²SCAN's. The spectrum is of independent electrons on a finer mesh, with the empty bands raised by HSE06's shift. Tauc's line is fitted where α is 100,000 to 400,000 per cm. The index is at 1550 nm, from that spectrum alone. The index leaves out the defects' absorption, below the Tauc gap or under 0.25 eV in r²SCAN. A nearly gapless cell's index can be a fifth from the others'.", "check_against_measurements": {"summary": "Against measurements on chalcogenide films and glasses, this method's mean error, and its root-mean-square error in a change, were: density 3% low and 4% (32 cases, and 1 with no value); Young's modulus 14% low and 20% (32 cases); index 7% high and 11% (18 cases); dielectric constant κ 4% high and 24% (8 cases, and 2 with no value); Tauc gap 22% low and 29% (27 cases). Over amorphous materials of all sorts, they were 1% high and 2% for 50 bond lengths, and 1% high and 13% for 53 coordination numbers. Between like materials the Tauc gap did no better than predicting no change. There were too few cases to judge dielectric constant κ. No formation energy or thermal conductivity was compared.", "properties": {"density": {"bar": "met", "least_change_taken_as_resolved": "10%"}, "Young's modulus": {"bar": "missed, with an error in a change of 20%, against a bar of 13% and 44% for predicting no change", "least_change_taken_as_resolved": "22%"}, "refractive index": {"bar": "missed, with an error in a change of 11%, against a bar of 3.5% and 22% for predicting no change", "least_change_taken_as_resolved": "13%"}, "mean bond length": {"bar": "missed, with an error in a change of 2.7% among films, against a bar of 2% and 22% for predicting no change", "least_change_taken_as_resolved": "4%"}, "mean coordination number": {"bar": "missed, with an error in a change of 13% (15% among films), against a bar of 10% and 69% for predicting no change", "least_change_taken_as_resolved": "17%"}}, "failed": {"Tauc gap, between like materials": "an error in a change of 29%, against a bar of 9% and 24% for predicting no change"}}, "atoms_in_the_cell": {"As": 28, "Ge": 34, "Te": 38}, "density_g_per_cm3": 5.339, "youngs_modulus_gpa": 32.777, "mean_coordination": 3.0, "mean_bond_length_angstrom": 2.602, "formation_energy_ev_per_atom": 0.07, "bulk_modulus_gpa": 22.477, "shear_modulus_gpa": 13.038, "failures": [], "structure_from_the_learned_potential": {"cubic_cell_side_angstrom": 14.374, "positions_angstrom": {"As": [[2.266, 2.156, 3.79], [6.484, 6.665, 1.804], [12.735, 3.63, 10.12], [6.638, 13.088, 3.382], [0.094, 0.924, 12.135], [0.302, 4.578, 4.349], [8.902, 12.874, 2.308], [6.062, 0.502, 1.738], [8.899, 3.554, 9.921], [9.074, 3.684, 5.798], [12.664, 7.28, 9.263], [13.244, 6.535, 4.871], [9.423, 2.039, 2.589], [14.357, 1.187, 3.265], [9.985, 14.371, 3.988], [12.108, 6.972, 2.747], [12.83, 1.113, 10.299], [0.49, 9.989, 11.126], [7.626, 2.338, 4.307], [13.217, 3.287, 2.808], [0.814, 8.082, 4.885], [11.387, 9.19, 3.591], [1.218, 12.501, 2.295], [8.411, 0.493, 0.883], [8.816, 6.271, 2.545], [0.243, 3.566, 0.788], [13.437, 0.894, 5.492], [7.797, 0.044, 5.218]], "Ge": [[1.279, 10.2, 6.448], [13.741, 8.116, 1.261], [5.025, 13.333, 0.042], [2.812, 10.611, 2.619], [8.153, 5.77, 4.862], [6.668, 10.465, 10.206], [11.036, 9.105, 6.023], [5.067, 2.854, 9.928], [2.084, 6.763, 13.038], [13.585, 13.153, 13.066], [7.613, 3.978, 7.832], [8.986, 8.712, 3.027], [2.322, 2.207, 1.307], [7.665, 9.584, 6.738], [0.87, 13.677, 5.876], [0.279, 11.493, 0.189], [7.517, 7.624, 14.121], [10.795, 1.004, 11.752], [6.531, 6.138, 8.838], [10.775, 9.533, 12.299], [5.16, 13.897, 11.827], [0.696, 4.263, 9.744], [7.775, 7.179, 10.804], [14.137, 3.108, 6.293], [9.156, 1.137, 9.918], [7.189, 13.986, 10.311], [10.261, 13.405, 13.237], [5.321, 3.353, 3.724], [1.607, 8.332, 2.45], [12.96, 8.434, 11.491], [9.863, 12.206, 8.417], [13.197, 1.966, 13.982], [3.785, 13.577, 8.597], [0.637, 6.615, 8.85]], "Te": [[10.038, 11.497, 5.813], [7.132, 12.362, 8.166], [4.249, 5.307, 9.761], [3.174, 14.178, 4.606], [4.022, 11.809, 10.676], [12.106, 4.047, 7.633], [6.546, 4.051, 1.317], [4.887, 10.793, 1.024], [6.809, 9.513, 4.188], [9.298, 9.122, 9.858], [12.341, 14.141, 0.872], [2.808, 6.321, 1.353], [2.445, 14.142, 0.231], [1.173, 12.834, 8.289], [5.55, 5.656, 5.07], [1.936, 9.874, 13.343], [5.52, 8.425, 8.034], [3.631, 10.676, 5.087], [12.388, 10.249, 0.584], [9.301, 6.257, 12.759], [4.211, 3.336, 14.169], [14.076, 11.634, 4.673], [5.812, 8.246, 12.239], [1.991, 6.394, 6.552], [1.763, 4.044, 12.117], [1.775, 2.78, 7.887], [11.833, 12.034, 11.401], [10.966, 3.111, 13.329], [10.339, 0.426, 7.748], [12.796, 9.537, 7.957], [5.924, 2.008, 7.63], [9.23, 7.254, 6.815], [13.714, 6.638, 13.393], [8.67, 9.785, 0.662], [3.253, 1.109, 10.601], [2.205, 8.413, 9.935], [7.843, 12.226, 12.223], [6.995, 3.1, 11.7]]}}, "structure_relaxed_by_dft": {"cubic_cell_side_angstrom": 14.307, "positions_angstrom": {"As": [[2.319, 2.281, 3.869], [6.436, 6.604, 1.748], [12.659, 3.667, 10.225], [6.672, 12.994, 3.594], [0.081, 0.857, 12.144], [0.198, 4.541, 4.41], [8.836, 12.698, 2.354], [5.955, 0.382, 1.92], [8.907, 3.641, 9.782], [9.079, 3.77, 5.696], [12.677, 7.235, 9.177], [13.109, 6.501, 4.958], [9.381, 1.959, 2.454], [0.036, 1.242, 3.271], [10.093, 14.27, 3.863], [11.993, 6.861, 2.806], [12.809, 1.154, 10.268], [0.54, 9.949, 11.099], [7.696, 2.304, 4.275], [13.097, 3.29, 2.789], [0.794, 7.99, 4.943], [11.359, 9.126, 3.566], [1.123, 12.401, 2.336], [8.226, 0.37, 0.903], [8.789, 6.274, 2.454], [0.246, 3.58, 0.81], [13.282, 0.849, 5.439], [8.006, 0.08, 5.284]], "Ge": [[1.238, 10.158, 6.562], [13.65, 7.964, 1.298], [4.964, 13.101, 0.237], [2.708, 10.512, 2.783], [8.104, 5.813, 4.766], [6.535, 10.535, 10.058], [10.996, 9.05, 6.011], [4.979, 2.88, 9.831], [2.194, 6.7, 12.994], [13.43, 13.046, 13.048], [7.591, 4.015, 7.715], [8.946, 8.736, 2.935], [2.349, 2.186, 1.362], [7.713, 9.566, 6.735], [0.84, 13.612, 5.876], [0.258, 11.377, 0.205], [7.488, 7.569, 13.992], [10.683, 0.994, 11.644], [6.478, 6.147, 8.68], [10.789, 9.363, 12.227], [5.402, 13.893, 12.032], [0.697, 4.261, 9.718], [7.756, 7.174, 10.643], [13.898, 3.052, 6.33], [9.138, 1.213, 9.709], [6.959, 14.269, 9.866], [10.144, 13.301, 13.115], [5.364, 3.255, 3.685], [1.567, 8.208, 2.501], [13.009, 8.33, 11.416], [9.714, 12.181, 8.344], [13.126, 1.94, 13.978], [3.77, 13.562, 8.649], [0.739, 6.611, 8.766]], "Te": [[10.163, 11.511, 5.775], [6.977, 12.347, 7.913], [4.197, 5.348, 9.658], [3.155, 14.22, 4.671], [4.03, 11.9, 10.786], [11.884, 3.982, 7.744], [6.559, 3.999, 1.251], [4.73, 10.548, 1.153], [6.802, 9.473, 4.187], [9.235, 9.134, 9.743], [12.224, 14.066, 0.955], [2.82, 6.21, 1.357], [2.42, 14.032, 0.3], [1.151, 12.716, 8.288], [5.499, 5.64, 4.888], [2.048, 9.872, 13.302], [5.48, 8.414, 7.842], [3.629, 10.663, 5.216], [12.288, 10.082, 0.564], [9.267, 6.219, 12.596], [4.249, 3.257, 14.062], [13.981, 11.557, 4.674], [5.798, 8.224, 12.126], [2.118, 6.298, 6.471], [1.842, 3.997, 12.066], [1.557, 2.539, 7.933], [11.73, 11.902, 11.33], [10.908, 3.078, 13.264], [10.543, 0.376, 7.671], [12.672, 9.583, 8.02], [5.879, 2.048, 7.516], [9.211, 7.176, 6.784], [13.738, 6.525, 13.325], [8.521, 9.815, 0.571], [3.18, 1.163, 10.555], [2.239, 8.579, 9.663], [7.781, 12.391, 11.852], [6.983, 3.13, 11.553]]}}, "run_times": ["melt and quench on a learned NEP in LAMMPS, and an anneal on PET-MAD-S 1.6, 6 runs (100 atoms): 698 to 1,151 s each on 4 vCPUs (AMD EPYC, Intel Xeon).", "r²SCAN+rVV10 relaxation in VASP, 6 runs (100 atoms): 418 to 1,253 s each on 16 vCPUs (AMD EPYC, Intel Xeon).", "r²SCAN response to a field in VASP, 4 runs (100 atoms): 1,344 to 3,322 s each on 16 vCPUs (AMD EPYC, Intel Xeon).", "r²SCAN+rVV10 force constants in VASP, 4 runs (100 atoms): 587 to 820 s each on 16 vCPUs (AMD EPYC).", "r²SCAN+rVV10 elastic constants in VASP, 6 runs (100 atoms): 793 to 1,405 s each on 16 vCPUs (AMD EPYC, Intel Xeon).", "HSE06 levels in VASP, 4 runs (100 atoms): 145 to 276 s each on 16 vCPUs (AMD EPYC, Intel Xeon).", "r²SCAN optical spectrum in VASP, 4 runs (100 atoms): 542 to 740 s each on 16 vCPUs (AMD EPYC, Intel Xeon)."]}